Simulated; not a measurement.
{"formula": "BaAg2S2", "space_group": "P-3m1", "property": "point defect", "of": {"defect": "interstitial Ag"}, "method": {"name": "HSE06 supercell at one k-point, with the atoms held where r²SCAN left them after a search in PBEsol, and corrected for its size", "program": "VASP 6.6.1, with our DFT code for the band gap and the permittivities, and pydefect 0.10.1 for the correction"}, "notes": ["Charges from +3 to −1 were calculated, in a supercell of 50 atoms whose images lie 10.5 Å apart. There, at one mean-value k-point, away from Γ, VASP relaxed twelve defect structures with PBEsol, and then, with r²SCAN, the best at each charge that the defect held. A relaxation stops, often at its first step in the second functional, once it is predicted to gain under 4 meV more in the first or 8 meV in the second, and that gain is counted. One that runs out of steps may have up to 50 meV left. The size correction (after Kumagai and Oba) uses a static permittivity of 13.4 to 15.9 by axis.", "Where Ag has a partly filled d or f shell, its levels are less sure, since its structures and spins come from semilocal functionals, and a hybrid too can misplace such a shell.", "Only its likeliest places were calculated, so a lower one may have been missed. Only the nearest neighbours are listed, so longer bonds may be left out.", "A shallow level's depth isn't the hybrid's own, since the model takes its mass and permittivity from the study in r²SCAN.", "The remaining notes are on the crystal's structure and ground state.", "A real form can lie above another if it is made at high pressure or temperature. DFT can also misrank two forms, as r²SCAN puts rutile above anatase, and hcp Co above bcc.", "r²SCAN puts Cu's and Ag's filled d levels too high, so such a compound's gap is typically 0.6 to 1.1 eV too narrow, and can close."], "caution": "The crystal's structure or ground state is in some doubt; see the notes after the results.", "structure": {"cell": {"a": 4.385, "c": 7.241}, "sites": [["Ag", "2d", "1/3", "2/3", 0.3764], ["Ba", "1a", 0, 0, 0], ["S", "2d", "1/3", "2/3", 0.7441]], "relaxed_in": "r²SCAN", "starting_structure": "a measured one from the Crystallography Open Database"}, "values": {"host_band_gap_eV": 1.97, "stable_charges": [1, 0], "transition_levels": [{"charges": "+1/0", "above_valence_band_eV": 1.95, "below_conduction_band_eV": 0.01, "kind": "shallow donor"}]}, "ground_state": {"method": "r²SCAN", "program": "our DFT code", "energy_above_hull_meV_per_atom": 26, "magnetic_order": "none"}, "notes_on_the_results": {"notes": ["VASP then ran HSE06 on three of the defect's structures and on the perfect cell, with the atoms held. Those are the states that were stable in r²SCAN or might become so, with any other spin that lay lowest in PBEsol but that neither of the two could hold, and the hybrid hasn't tested any other charge. The valence-band top is the perfect cell's highest level, moved by r²SCAN's step from its k-point to the true top, and the gap of 2.0 eV is HSE06's by our DFT code.", "As the Fermi level rises through the gap, the defect's charge goes from +1 to 0. (+1/0) is shallow: no deeper state of its electron was found, and a hydrogen-like model with a calculated band mass of 0.22 free-electron masses binds it by roughly 0.013 eV. No negative state was found to be stable in the gap (though the crossing (+1/−1) lies only 0.25 eV inside the conduction band).", "Counting from the valence-band top, the study from r²SCAN's energies, in the same gap, has (+1/0) shallow, about 0.013 eV from the conduction-band bottom by a hydrogen-like model.", "At a charge of +1, it has 6 Ag at 2.82 to 2.92 Å, 6 S at 2.83 to 3.26 Å and 2 Ba at 3.56 to 3.82 Å.", "The remaining notes are on the crystal's structure and ground state.", "The crystal lies 26 meV per atom above another structure of this formula, one from our own calculations in space group R-3."], "on_the_method": {"known_error": "This sort of defect wasn't checked systematically, but donors' levels deeper than 0.1 eV were 0.3 eV from measured ones on average, and anion vacancies' 0.5 eV."}}, "run_times": {"this_property": ["Our DFT code, r²SCAN single point (5 atoms, 108 k-points): 7 s on 4 vCPUs (Intel Xeon).", "Our DFT code, HSE06 single point (5 atoms, 144 k-points): 25 s on 16 vCPUs (Intel Xeon).", "Our DFT code, r²SCAN single point with band energies (5 atoms, 196 k-points, bands at 4 k-points): 9 s on 4 vCPUs (Intel Xeon).", "Our DFT code, r²SCAN DFPT Γ-point phonons, permittivity and Born charges with their ground state (5 atoms, 240 k-points, further k-points of its own for the field's response): 23 s on 16 vCPUs (AMD EPYC).", "pydefect, finite-size charge corrections, 13 runs: 1 to 3 s each on 4 vCPUs, summing to 30 s.", "Its runs, timed or not, include those on the perfect crystal, and the semilocal search for the defect's structures."]}}